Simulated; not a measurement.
{"formula": "SrNi2(AsO4)2", "space_group": "R-3", "property": "magnetic ground state among collinear orders", "method": {"name": "r²SCAN+U (U = 2.4 eV on Ni)", "program": "dft", "known_error": "On oxides and halides with a U in our tests, it told rightly whether a magnet has a net moment or is an antiferromagnet in 158 of 184, missed measured ordered moments by 0.3 μB on average, and gave an order to 10 of 11 that really have none."}, "notes": ["The moments are spins alone, and a site's is that within a sphere whose radius is about 0.4 of its atom's shortest bond.", "A label such as O2 counts that element's sites, in the structure's order.", "In our tests on oxides of divalent Mn or Ni, the gap in r²SCAN with a U was mostly too narrow, by up to 1.8 eV."], "caution": "Some of these results are doubtful; see the notes after them.", "structure": {"cell": {"a": 4.938, "c": 22.306}, "sites": [["Sr", "3a", 0, 0, 0], ["Ni", "6c", 0, 0, 0.17], ["As", "6c", 0, 0, 0.4216], ["O", "6c", 0, 0, 0.3474], ["O", "18f", 0.0113, 0.3308, 0.1123]], "relaxed_in": "r²SCAN+U (U = 2.4 eV on Ni)", "starting_structure": "a calculated one from the Open Quantum Materials Database"}, "values": {"magnetic_order": "antiferromagnetic", "kind_of_order_is_decided_in_this_method": true, "net_moment_μB_per_formula_unit": 0.0, "site_moments_μB": {"Ni": [1.71, -1.71], "O2": [0.06, -0.06, 0.0]}, "list_of_orders": [{"order": "the ground state's order (spins opposed in 1/3 of the Ni–Ni pairs at 2.86 Å and none at 7.58 Å)", "energy_meV_per_magnetic_atom": -4.2}, {"order": "spins opposed in 1/3 of the Ni–Ni pairs at 2.86 Å and all at 7.58 Å", "energy_meV_per_magnetic_atom": -4.1}, {"order": "spins opposed in all of the Ni–Ni pairs at 2.86 Å and all at 7.58 Å", "energy_meV_per_magnetic_atom": -2.3}, {"order": "spins opposed in all of the Ni–Ni pairs at 2.86 Å and none at 7.58 Å", "energy_meV_per_magnetic_atom": -2.3}, {"order": "parallel spins", "energy_meV_per_magnetic_atom": 0}]}, "ground_state": {"method": "r²SCAN+U", "program": "dft", "energy_above_hull_meV_per_atom": 5}, "notes_on_the_results": {"notes": ["By their coarse meshes of k-points, the list's energies can be several meV off.", "Spins are opposed in 1/3 of the Ni–Ni pairs at 2.86 Å. The spins form (101) layers 1.4 to 2.8 Å apart, two up and two down.", "This is the lowest state found from nine collinear starts. The list's distances and energies, per Ni, are from rougher runs with fewer k-points, on the structure relaxed from parallel spins. With the full k-points, and relaxed only where that promised a gain, this state lies 4.1 meV per Ni below parallel spins. The list leaves out further states, from 0.0 up."]}}